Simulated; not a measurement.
{"formula": "Ca7Rh20B14", "space_group": "Fmmm", "property": "electric field gradients and quadrupole couplings", "method": {"name": "r²SCAN", "program": "dft", "known_error": "In our tests on 74 crystals, 83 quadrupole couplings of various elements lay typically 10% from the measured ones, and within 25% four times in five, though small ones can be far off."}, "notes": ["The gradients are for atoms at rest. Vzz is the tensor's principal value of largest size. A coupling is the size of eQVzz/h, for the isotope's tabulated quadrupole moment Q (Stone, IAEA, INDC(NDS)-0833, 2021). A site's number counts its element's sites in the structure's order."], "caution": "Some of these results are doubtful; see the notes after them.", "structure": {"cell": {"a": 5.535, "b": 9.668, "c": 40.33}, "sites": [["Ca", "4a", 0, 0, 0], ["Ca", "8i", 0, 0, 0.073], ["Ca", "8i", 0, 0, 0.1465], ["Ca", "8i", 0, 0, 0.222], ["Rh", "8f", 0.25, 0.25, 0.25], ["Rh", "8i", 0, 0, 0.3193], ["Rh", "8i", 0, 0, 0.3919], ["Rh", "8i", 0, 0, 0.464], ["Rh", "16j", 0.25, 0.25, 0.0361], ["Rh", "16j", 0.25, 0.25, 0.1083], ["Rh", "16j", 0.25, 0.25, 0.1803], ["B", "8h", 0, 0.3337, 0], ["B", "16m", 0, 0.1609, 0.2834], ["B", "16m", 0, 0.1666, 0.3556], ["B", "16m", 0, 0.166, 0.4278]], "relaxed_in": "r²SCAN", "starting_structure": "a measured one from the Crystallography Open Database"}, "values": {"sites": {"Ca1": {"Vzz_1e21_V_per_m2": 5.45, "asymmetry": 0.04, "isotope": "43Ca", "quadrupole_coupling_size_MHz": 5.37, "highest_NQR_line_MHz": 1.15}, "Ca2": {"Vzz_1e21_V_per_m2": 5.24, "asymmetry": 0.04, "isotope": "43Ca", "quadrupole_coupling_size_MHz": 5.17, "highest_NQR_line_MHz": 1.11}, "Ca3": {"Vzz_1e21_V_per_m2": 5.11, "asymmetry": 0.06, "isotope": "43Ca", "quadrupole_coupling_size_MHz": 5.04, "highest_NQR_line_MHz": 1.08}, "Ca4": {"Vzz_1e21_V_per_m2": -3.48, "asymmetry": 0.84, "isotope": "43Ca", "quadrupole_coupling_size_MHz": 3.43, "highest_NQR_line_MHz": 0.68}, "Rh1": {"Vzz_1e21_V_per_m2": 7.65, "asymmetry": 0.2}, "Rh2": {"Vzz_1e21_V_per_m2": 3.45, "asymmetry": 0.2}, "Rh3": {"Vzz_1e21_V_per_m2": -1.57, "asymmetry": 0.27}, "Rh4": {"Vzz_1e21_V_per_m2": -2.01, "asymmetry": 0.32}, "Rh5": {"Vzz_1e21_V_per_m2": -2.47, "asymmetry": 0.65}, "Rh6": {"Vzz_1e21_V_per_m2": -2.14, "asymmetry": 0.49}, "Rh7": {"Vzz_1e21_V_per_m2": -1.88, "asymmetry": 0.87}, "B1": {"Vzz_1e21_V_per_m2": 0.09, "asymmetry": 0.11, "Vzz_axis": "along c", "isotope": "11B", "quadrupole_coupling_size_MHz": 0.086, "highest_NQR_line_MHz": 0.043}, "B2": {"Vzz_1e21_V_per_m2": 0.78, "asymmetry": 0.8, "Vzz_axis": "at 85° to its shortest bond (to Rh)", "isotope": "11B", "quadrupole_coupling_size_MHz": 0.762, "highest_NQR_line_MHz": 0.42}, "B3": {"Vzz_1e21_V_per_m2": 0.12, "asymmetry": 0.17, "Vzz_axis": "at 42° to its shortest bond (to Rh)", "isotope": "11B", "quadrupole_coupling_size_MHz": 0.119, "highest_NQR_line_MHz": 0.06}, "B4": {"Vzz_1e21_V_per_m2": 0.08, "asymmetry": 0.49, "Vzz_axis": "along c", "isotope": "11B", "quadrupole_coupling_size_MHz": 0.083, "highest_NQR_line_MHz": 0.043}}}, "ground_state": {"method": "r²SCAN", "program": "dft", "energy_above_hull_meV_per_atom": 0, "magnetic_order": "none"}, "notes_on_the_results": {"notes": ["By Löwdin's projections, B1's p orbital along the axis of Vzz holds 0.80 electrons, and the two across it 0.86 each on average; B2's p orbital along the axis of Vzz holds 0.78 electrons, and the two across it 0.86 each on average; B3's p orbital along the axis of Vzz holds 0.80 electrons, and the two across it 0.86 each on average. These counts move charge from anions to cations, so they compare only between sites with like neighbours, and to about 0.03 electron. In our tests an imbalance of under 0.2 electron followed the gradient poorly.", "At Ca1, Ca2, Ca3, Ca4, Rh1, Rh2, Rh3, Rh4, Rh5, Rh6 and Rh7, a coarser mesh of k-points may change the gradient by up to a quarter, or by 0.04 × 10²¹ V/m² where it is small.", "Where the asymmetry is near 1, Vzz's sign and axis say little."]}, "run_times": {"this_property": ["r²SCAN single point with electric field gradients, 2 runs (41 atoms): 29 s (120 k-points) and 56 s (240 k-points) on 16 vCPUs (AMD EPYC).", "r²SCAN single point (41 atoms, 225 k-points): 44 s on 16 vCPUs (AMD EPYC).", "Together these used 34 vCPU-minutes."]}}